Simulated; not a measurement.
{"formula": "Cs2B12H12", "space_group": "Fm-3", "property": "Seebeck coefficient against doping and temperature", "of": {"carriers": "holes"}, "method": {"name": "Boltzmann equation at a constant relaxation time, on r²SCAN's bands with spin–orbit coupling", "program": "The DFT code and BoltzTraP2 26.3.1", "known_error": "In our only tests with gaps over 1 eV in r²SCAN, on three oxides and TiCoSb, whose gaps reach 2.2 eV, it fell short of all 14 measured coefficients, typically by a third."}, "notes": ["BoltzTraP2 interpolated the bands from 47 k-points that symmetry leaves distinct, and misses further points near the edges by about 2 meV.", "Each mass is that of one parabolic band with as many holes and the same conductivity or Seebeck coefficient.", "While one sign of carrier conducts, the coefficient depends on how the relaxation time changes with energy, and not on its length. The second set of values has scattering in proportion to the density of states, which in doped crystals missed measurements by more, nearly always falling short, and sometimes had the wrong sign.", "Doping only moves the Fermi level in the static crystal's bands, which is crude at 10²¹ per cm³. Phonon drag and polarons are left out, and whether the crystal can be so doped or so heated isn't calculated.", "The remaining notes are on the crystal's structure and ground state.", "The gap in r²SCAN is typically 20 to 30% too narrow, by our tests."], "caution": "Some of these results are doubtful; see the notes after them.", "values": {"net_doping_per_cm3": [1e+18, 1e+19, 1e+20, 1e+21], "seebeck_coefficient_microvolt_per_K": {"300 K": [924, 726, 528, 330], "600 K": [992, 794, 595, 397], "900 K": [997, 799, 600, 401]}, "seebeck_coefficient_with_scattering_by_density_of_states_microvolt_per_K": {"300 K": [998, 801, 603, 406], "600 K": [1043, 845, 646, 447], "900 K": [1028, 829, 631, 431]}, "conductivity_over_relaxation_time_1e18_per_ohm_m_s": {"300 K": [0.00047, 0.0047, 0.047, 0.46], "600 K": [0.00053, 0.0053, 0.053, 0.54], "900 K": [0.00061, 0.0061, 0.061, 0.61]}, "fermi_level_below_the_valence_band_top_eV": {"300 K": [-0.23, -0.17, -0.11, -0.05], "600 K": [-0.49, -0.37, -0.25, -0.13], "900 K": [-0.76, -0.58, -0.4, -0.22]}, "conductivity_mass_in_electron_masses": {"300 K": [60, 60, 60, 61], "600 K": [53, 53, 53, 53], "900 K": [46, 46, 46, 46]}, "seebeck_mass_in_electron_masses": {"300 K": [28, 28, 28, 28], "600 K": [24, 24, 24, 24], "900 K": [16, 16, 16, 16]}, "highest_power_factor_over_relaxation_time_1e10_W_per_m_K2_s": {"300 K": 5.0, "600 K": 8.4, "900 K": 9.8}, "doping_at_that_power_factor_per_cm3": {"300 K": 1e+21, "600 K": 1e+21, "900 K": 1e+21}, "seebeck_coefficient_at_that_power_factor_microvolt_per_K": {"300 K": 330, "600 K": 397, "900 K": 401}, "gap_of_these_bands_eV": 5.92}, "structure": {"cell": {"a": 11.272}, "sites": [["Cs", "8c", 0.25, 0.25, 0.25], ["B", "48h", 0, 0.0787, 0.1275], ["H", "48h", 0, 0.1338, 0.2184]], "relaxed_in": "r²SCAN", "starting_structure": "a measured one from the Crystallography Open Database"}, "ground_state": {"method": "r²SCAN", "program": "dft", "energy_above_hull_meV_per_atom": 0, "magnetic_order": "none"}, "notes_on_the_results": {"notes": ["The holes are so heavy that they may hop rather than move in bands, which the calculation assumes.", "The bands have a gap of 5.92 eV, against a gap of 5.92 eV without spin–orbit coupling.", "Within 0.3 eV of their top, the valence bands have maxima at Γ (one valley, shared by 3 bands), at a point near k = (0.81, 0.44, 0) (one valley, 0.04 eV lower), at X (3 valleys, 0.07 eV lower), at L (4 valleys, 0.08 eV lower) and further off at other points. Here k is in the reciprocal axes of the conventional cell. Valleys with a barrier of under 15 meV between them count as one.", "The highest power factor is sought among the dopings of 10¹⁷ to 10²¹ per cm³ that give the coefficient the carriers' own sign, and leave the Fermi level within 0.5 eV of the gap. At 300, 600 and 900 K it is still rising at one of those limits."]}, "run_times": {"this_property": ["r²SCAN+SOC single point with band energies, 3 runs (26 atoms, 3×3×3 k-mesh): from 8 s (bands at 7 k-points) to 22 s (bands at 53 k-points) on 16 vCPUs (AMD EPYC), summing to 39 s.", "BoltzTraP2, band interpolation and Boltzmann transport (26 atoms, 11 bands, 47 irreducible k-points): 4 s on 4 vCPUs (Intel Xeon).", "BoltzTraP2, band interpolation and search for valleys (26 atoms, 11 bands, 47 irreducible k-points): 3 s on 4 vCPUs (Intel Xeon).", "Together these used 11 vCPU-minutes."]}}